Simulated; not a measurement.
{"formula": "RbCaNpBr6", "space_group": "P-31c", "property": "effective masses", "method": {"name": "r²SCAN+rVV10 without spin–orbit coupling or phonons, as the bare bands' conductivity masses, averaged over each edge's carriers at 300 K", "program": "The DFT code and BoltzTraP2 26.3.1"}, "notes": ["A carrier's mass is the harmonic mean over directions.", "The distance to the next band is the least at one k-point, among the states within 0.1 eV of the edge.", "The masses are averaged over magnetic domains.", "A density-of-states mass is that of one band with both spins which would hold as many carriers.", "The moments are held in their order, which a real crystal may have lost at 300 K. Another order, even of nearly the same energy, can halve or double a heavy mass.", "Values are capped at 50 mₑ. A heavier mass is only rough, and the interpolation's noise can make it far too light.", "In reality an actinide's 5f bands are much changed by spin–orbit coupling and by correlation, which are left out, so the figures for any edge that is made of them are only a rough guide.", "The remaining notes are on the crystal's structure and ground state.", "A partly filled 5f shell has several states in r²SCAN, and a calculation can end in one that is up to 0.1 eV per atom above the lowest, with another gap and another ranking of the magnetic orders.", "The ground state's moments on neptunium are the spins alone, without the orbital moments that spin–orbit coupling brings. The real moments on neptunium, and their order, may be quite different, or they may vanish.", "r²SCAN puts the filled 5f levels of neptunium too high and the empty ones too low, so the real gap may be much wider than r²SCAN's, as it was by 1.5 to 2 eV in our tests of three dioxides.", "With spin–orbit coupling a gap in r²SCAN+rVV10 is usually too narrow, so it needn't be nearer the real one than the gap without.", "r²SCAN+rVV10 can choose the wrong magnetic order, or give one to a crystal that really has none."], "caution": "Some of these results are doubtful; see the notes after them.", "structure": {"cell": {"a": 7.536, "c": 14.028}, "sites": [["Rb", "2b", 0, 0, 0], ["Ca", "2c", "1/3", "2/3", 0.25], ["Np", "2d", "2/3", "1/3", 0.25], ["Br", "12i", -0.0015, 0.3744, 0.6319]], "relaxed_in": "r²SCAN+rVV10", "starting_structure": "a calculated one from the Alexandria database"}, "values": {"electron_mass_mₑ": "over 50", "electron_masses_by_direction_mₑ": {"in the ab plane": "over 50", "along c": "over 50"}, "electron_density_of_states_mass_mₑ": 16, "effective_density_of_conduction_states_at_300_K_per_cm3": 1.7e+21, "conduction_bottom_at": "L", "distance_to_the_next_conduction_band_of_its_spin_eV": 0.0, "distance_to_the_conduction_bottom_of_the_other_spin_eV": 0.78, "hole_mass_mₑ": "over 50", "hole_masses_by_direction_mₑ": {"in the ab plane": "over 50", "along c": "over 50"}, "hole_density_of_states_mass_mₑ": 10, "effective_density_of_valence_states_at_300_K_per_cm3": 8.1e+20, "valence_top_at": "Γ", "distance_to_the_next_valence_band_of_its_spin_eV": 0.0, "distance_to_the_valence_top_of_the_other_spin_eV": 2.17}, "ground_state": {"method": "r²SCAN+rVV10", "program": "dft", "energy_above_hull_meV_per_atom": 49, "magnetic_order": "ferromagnetic", "kind_of_order_is_decided_in_this_method": false}, "notes_on_the_results": {"notes": ["Electrons, whose edge lies at L: 110 mₑ in the ab plane and 660 along c, with a harmonic mean of 150. Their density-of-states mass, that of one band with both spins which would hold as many carriers as all their valleys do, is 16.4 mₑ. At the edge's own wavevector, the next band of its spin lies 0.01 eV higher. Among the states within 0.1 eV of the edge, that vertical distance falls to zero. The other spin's edge lies about 0.78 eV higher.", "Holes, whose edge lies at Γ: 53 mₑ in the ab plane and 370 along c, with a harmonic mean of 75. Their density-of-states mass, that of one band with both spins which would hold as many carriers as all their valleys do, is 10.2 mₑ. At the edge's own wavevector, the next band of its spin lies 0.03 eV lower. Among the states within 0.1 eV of the edge, that vertical distance falls to zero. The other spin's edge lies about 2.17 eV lower.", "The gap of these bands, 1.91 eV, is well under HSE06's, 3.79, so their edges may be other states than the real ones, or have other shapes.", "The remaining notes are on the crystal's structure and ground state.", "The magnetic order is undecided, since the lowest states are too close to rank with confidence.", "A distortion to a lower symmetry strains the crystal by up to 0.9% and shifts atoms by up to 0.04 Å, which is averaged out in the structure that is given."], "on_the_method": {"known_error": "We have no test on magnets or on bands as narrow as its electrons' and holes', whose masses depend strongly on the functional, and whose real carriers often hop as small polarons."}}, "run_times": {"this_property": ["r²SCAN+rVV10 single point with band energies, 5 runs (18 atoms, 60 k-points, spin-polarised): from 4.5 min (bands at 1 k-point) to 17 min (bands at 320 k-points) on 16 vCPUs (Intel Xeon), summing to 45 min.", "BoltzTraP2, band interpolation and Boltzmann transport (18 atoms, 14 bands, 29 irreducible k-points): 3 s on 4 vCPUs (AMD EPYC).", "Together these used 12 vCPU-hours."]}}